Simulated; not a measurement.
{"property": "adsorption energy", "adsorbate": "SiH3(NiPr2)", "adsorbate_name": "(diisopropylamino)silane", "adsorbate_formula": "C6H17NSi", "surface": "bare anatase TiO₂(101)", "series": ["Adsorption of the monoaminosilanes on bare anatase TiO₂(101), changing the amino group", "Adsorption of SiH3(NiPr2) on bare oxides, changing the oxide"], "definition": "The energy of the slab with one adsorbate, less those of the relaxed clean slab and the free adsorbate, so that a negative one means binding. It has no zero-point, thermal or spin–orbit term.", "method": "Plane-wave PAW DFT, with a dipole correction and Gaussian smearing of 0.01 eV, extrapolated to none. r²SCAN+rVV10 relaxed the slabs at a cutoff of 570 eV with the Γ point. rev-vdW-DF2, RPBE-D3, HSE06-D3 and ωB97M-V are self-consistent single points on those structures, at 510 eV (570 for ωB97M-V). D3 is the dftd3 library's, with zero damping for RPBE and Becke–Johnson damping for HSE06. The free adsorbate is in a box, at Γ, relaxed from a conformer that the learned potential OrbMol chose. The DFT code's cutoffs are the middle of a smooth edge, and its single points have its search for lower electronic states. The slab's runs have no spin, and that with the adsorbate was tested for a magnetic state.", "slab": "The slab was cut from the bulk crystal, with 4 corrugated layers, of which the lowest is held. Its back is bare and relaxed. Its cell has 96 O and 48 Ti, and one adsorbate on one side, which is 0.86 per nm².", "search": "The learned potential PET-MAD with D3 and another learned potential proposed poses from 240 starts and 48 further moves. DFT took a few steps in 10 trials, and went on to relax 4. The search was for the whole molecule, and didn't look for its reactions, whose products may lie much lower. Starts were put in contact, so a barrier may lie between the gas and a structure here.", "known_errors": "Against 25 measured energies of small molecules on bare MgO, TiO₂ and ZnO, r²SCAN+rVV10 passed our check. It missed them by 0.12 eV on average (20% of their mean), always binding too strongly, and changes between like cases by 0.08 eV (23%). The other methods' errors in the energies were 9% in rev-vdW-DF2, 17% in RPBE-D3, 24% in HSE06-D3 and 19% in ωB97M-V. None of those adsorbates had Si, so this case counts as unchecked. In 76 adsorptions of molecules on silicon and, less often, its oxide and nitride, mostly weak ones, the mean differences from our values corrected to CCSD(T) were 8% (0.05 eV) for r²SCAN+rVV10, 10% for rev-vdW-DF2, 12% for ωB97M-V, 15% for RPBE-D3 and 17% for HSE06-D3. In 70 random cases, two searches that were at least as thorough as this one differed by over 0.05 eV in five (by up to 1.2 eV, or about 50%), and in a sixth only one of them found a minimum with the molecule whole. So a lower structure is missed in a few per cent or more. In 25 cases, 1.3 to 2 times the area moved the energy by 0.02 eV on average (1%), and 0.19 at most. In 27 cases on nine crystalline faces, a slab half as thick again moved it by 0.01 eV on average (1%) and 0.08 at most, but on rutile TiO₂(110) the thickness moved it by up to 0.3 eV (12%).", "adsorption_energy_eV": {"r²SCAN+rVV10": -0.89, "rev-vdW-DF2": -0.75, "RPBE-D3": -0.88, "HSE06-D3": -1.06, "ωB97M-V": -0.91}, "agreement": "The 5 functionals agree on the sign. They span 0.31 eV, or 35% of r²SCAN+rVV10's value.", "log10_of_the_desorption_rate_per_s": {"about": "Only an estimate, which takes the binding energy for the barrier. Its prefactor of 1e16 per second is assumed, and could be off by two or three powers of ten. Each 0.1 eV of error in the energy is about another, and r²SCAN+rVV10 mostly binds too strongly, so the true rate is probably higher, and may lie outside the range. A reaction may come first.", "150 °C": {"r²SCAN+rVV10": 5, "range_over_the_functionals": [3, 7]}, "300 °C": {"r²SCAN+rVV10": 8, "range_over_the_functionals": [7, 9]}}, "in_r²SCAN+rVV10": {"geometry": {"about": "A bond here is a distance within 0.4 Å of the sum of two covalent radii, or 0.3 Å with H.", "binding": "1 of its H is bonded to 1 Ti of the surface.", "bonds_to_the_surface": {"adsorbate H (which had bonds to 1 Si) to surface Ti (which had bonds to 5 O)": {"ang": [2.12], "bond_index_ICOBI": [0.1]}}, "height_of_its_lowest_C_over_the_outermost_O_ang": 2.08, "its_most_changed_bonds_free_and_adsorbed_ang": {"Si–H": [[1.485, 1.514], [1.495, 1.476], [1.484, 1.481]], "Si–N": [[1.715, 1.703]]}, "largest_move_in_the_slab_but_for_H_ang": {"Ti": 0.06}, "shortest_distance_to_its_periodic_images_ang": 5.09}, "parts_of_the_energy_eV": {"straining_the_slab": 0.05, "straining_the_adsorbate": 0.04, "between_its_periodic_images_without_the_slab": -0.01, "joining_the_two_in_those_shapes": -0.97}, "rVV10's_term_within_the_whole_eV": -0.45, "bader_charges_e": {"net_on_the_adsorbate's_atoms": 0.08, "at_its_closest_bonds_before_and_after": {"adsorbate H (which had bonds to 1 Si)": [-0.7, -0.72], "surface Ti (which had bonds to 5 O)": [2.29, 2.29]}}, "dipole_of_the_free_adsorbate_debye": 1.41, "shift_of_the_vacuum_level_on_adsorption_eV": -0.64, "structure": {"about": "In Å, from the slab's nearest atom, with z along the outward normal.", "cell_ang": [[11.325, 0.0, 0.0], [0.0, 10.247, 0.0], [0.0, 0.0, 34.0]], "adsorbate": ["Si -0.20 -1.45 3.32", "H -0.07 -2.91 3.20", "H 0.95 -0.83 4.03", "H -0.05 -0.91 1.91", "C -3.85 -1.40 2.89", "C -2.84 -1.95 3.90", "C -3.50 -2.28 5.23", "N -1.68 -1.06 4.06", "C -1.94 0.27 4.65", "C -1.27 0.40 6.02", "C -1.52 1.40 3.72", "H -4.24 -0.42 3.19", "H -3.33 -1.31 1.93", "H -4.69 -2.08 2.75", "H -2.45 -2.88 3.48", "H -3.93 -1.40 5.70", "H -2.78 -2.72 5.92", "H -4.31 -3.00 5.08", "H -3.02 0.34 4.80", "H -0.18 0.35 5.92", "H -1.59 -0.40 6.69", "H -1.52 1.36 6.48", "H -2.03 1.32 2.75", "H -1.76 2.37 4.16", "H -0.45 1.38 3.52"], "nearest_atoms_of_the_slab": ["Ti 0.00 0.00 0.00", "Ti -3.79 0.01 -0.05", "O -1.90 -0.48 0.11", "O -5.67 -3.51 0.81", "O -3.77 1.61 0.82", "O 1.90 -0.49 0.15", "O -3.78 -1.94 -0.63", "O 0.00 1.63 0.84", "O 0.00 -1.94 -0.63", "O -1.89 -3.49 0.80", "O -5.67 -0.50 0.17", "Ti -1.89 -2.32 -0.64", "O 1.88 -3.50 0.81", "Ti 1.88 -2.33 -0.62", "Ti -5.67 -2.34 -0.61", "O -1.89 3.18 -0.59"]}}, "orbital_levels_from_the_vacuum_eV": {"about": "A thin slab's edges differ from a thick crystal's, and may be those of either face. An empty level within 1.2 eV of the vacuum is left out.", "r²SCAN+rVV10": {"clean_slab_over_the_whole_zone": {"highest_filled": -7.73, "lowest_empty": -4.96}, "free_adsorbate": {"highest_filled": -5.15}, "clean_slab_on_the_mesh": {"highest_filled": -7.85, "lowest_empty": -4.96}, "with_the_adsorbate_on_the_mesh": {"highest_filled": -5.44, "lowest_empty": -4.32, "shares_of_those_on_the_adsorbate": [0.98, 0.0]}}, "HSE06": {"clean_slab_over_the_whole_zone": {"highest_filled": -8.46, "lowest_empty": -4.55}, "free_adsorbate": {"highest_filled": -5.83}, "clean_slab_on_the_mesh": {"highest_filled": -8.58, "lowest_empty": -4.55}, "with_the_adsorbate_on_the_mesh": {"highest_filled": -6.08, "lowest_empty": -3.94, "shares_of_those_on_the_adsorbate": [0.98, 0.0]}}}, "runs_below": "They are those on the slab with its adsorbate, and any that ran out of memory. The references' had like inputs, and are left out with their warnings. The first steps were stopped after six on purpose, which the DFT code can call a failure.", "run_times": ["relaxations with a learned potential, and not DFT (169 atoms): 29 s on one shared H100.", "search for poses with the learned potential PET-MAD-S 1.6.0 and D3 (169 atoms): 3,029 s on 16 vCPUs (AMD EPYC).", "r²SCAN+rVV10 first steps from several poses in the DFT code, 3 runs (169 atoms): 330 to 722 s each on 8 vCPUs (AMD EPYC, Intel Xeon).", "r²SCAN+rVV10 relaxation, 4 runs (169 atoms): 118 to 301 s each on 8 vCPUs (AMD EPYC).", "run in the DFT code that needed more memory, 2 runs: 294 to 411 s each on 8 vCPUs (AMD EPYC).", "r²SCAN+rVV10 single point, 2 runs (169 atoms): 167 to 314 s each on 16 vCPUs (AMD EPYC).", "rev-vdW-DF2 and RPBE single points (169 atoms): 83 s on 8 vCPUs (Intel Xeon).", "HSE06 single point (169 atoms): 24 s on one H200.", "ωB97M-V single point (169 atoms): 32 s on one H200."]}